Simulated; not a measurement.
{"formula": "Ba2Ca2BiAsO", "space_group": "I4mm", "property": "Seebeck coefficient against doping and temperature", "of": {"carriers": "electrons"}, "method": {"name": "Boltzmann equation at a constant relaxation time, on HSE06's bands with spin–orbit coupling, as our own script fitted them to its levels and r²SCAN's", "program": "The DFT code and BoltzTraP2 26.3.1", "known_error": "In our tests on 16 doped crystals with gaps under 1 eV in r²SCAN, it missed 66 measured coefficients by 20 μV/K in the median, and nine in ten by under 70. Our checks add no k-points between the lines that a note describes, so a value can occasionally be off by several times what they show, above all where many bands cross near an edge, as in a supercell."}, "notes": ["The undoped values hang on the gap, and the coefficient above all on the assumption that electrons and holes have the same relaxation time. At 300 K they hold only for a perfect crystal, since a real one's defects can outnumber so few carriers.", "Each mass is that of one parabolic band with as many electrons and the same conductivity or Seebeck coefficient. Those are of the electrons alone, and count the undoped crystal's own among them.", "The values without an axis are for grains of all orientations side by side.", "While one sign of carrier conducts, the coefficient depends on how the relaxation time changes with energy, and not on its length. The second set of values has scattering in proportion to the density of states, which in doped crystals missed measurements by more, nearly always falling short, and sometimes had the wrong sign.", "The highest power factor is sought among the dopings of 10¹⁷ to 10²¹ per cm³ that give the coefficient the carriers' own sign, and leave the Fermi level within 0.5 eV of the gap.", "Doping only moves the Fermi level in the static crystal's bands, which is crude at 10²¹ per cm³. Phonon drag and polarons are left out, and whether the crystal can be so doped or so heated isn't calculated.", "The remaining notes are on the crystal's structure and ground state.", "The ground state's two gaps alone don't show whether spin–orbit coupling has inverted the bands.", "Without spin–orbit coupling, the gap in r²SCAN+rVV10 of a compound of Pb, Bi or Po can be far wider than the real one, as it is in PbTe and Bi₂Te₃.", "With spin–orbit coupling a gap in r²SCAN+rVV10 is usually too narrow, unless the bands are inverted, so it needn't be nearer the real one than the gap without."], "caution": "Some of these results are doubtful; see the notes after them.", "structure": {"cell": {"a": 4.805, "c": 17.483}, "sites": [["Ba", "2a", 0, 0, 0], ["Ba", "2a", 0, 0, 0.3368], ["Ca", "4b", 0, 0.5, 0.1577], ["Bi", "2a", 0, 0, 0.7905], ["As", "2a", 0, 0, 0.5391], ["O", "2a", 0, 0, 0.1545]], "relaxed_in": "r²SCAN+rVV10", "starting_structure": "a calculated one from the Open Quantum Materials Database"}, "values": {"net_doping_per_cm3": [1e+18, 1e+19, 1e+20, 1e+21], "seebeck_coefficient_microvolt_per_K": {"300 K": [-317, -142, -45, null], "600 K": [-333, -228, -89, null], "900 K": [-74, -248, -126, null]}, "seebeck_coefficient_with_scattering_by_density_of_states_microvolt_per_K": {"300 K": [-260, -90, -4, null], "600 K": [-303, -161, -28, null], "900 K": [-128, -189, -57, null]}, "seebeck_coefficient_by_axis_microvolt_per_K": {"a": {"300 K": [-316, -141, -47, null], "600 K": [-330, -228, -91, null], "900 K": [-66, -248, -129, null]}, "c": {"300 K": [-323, -148, -20, null], "600 K": [-389, -217, -36, null], "900 K": [-302, -244, -57, null]}}, "conductivity_over_relaxation_time_1e18_per_ohm_m_s": {"300 K": [0.14, 1.3, 8.7, null], "600 K": [0.14, 1.1, 8.2, null], "900 K": [0.45, 1.0, 7.5, null]}, "conductivity_over_relaxation_time_by_axis_1e18_per_ohm_m_s": {"a": {"300 K": [0.2, 1.8, 12, null], "600 K": [0.2, 1.6, 12, null], "900 K": [0.66, 1.5, 11, null]}, "c": {"300 K": [0.023, 0.22, 1.4, null], "600 K": [0.021, 0.18, 1.1, null], "900 K": [0.046, 0.15, 0.86, null]}}, "undoped_seebeck_coefficient_microvolt_per_K": {"300 K": -17, "600 K": -9, "900 K": -6}, "undoped_seebeck_coefficient_with_scattering_by_density_of_states_microvolt_per_K": {"300 K": -245, "600 K": -138, "900 K": -84}, "undoped_seebeck_coefficient_by_axis_microvolt_per_K": {"a": {"300 K": 0, "600 K": 4, "900 K": 2}, "c": {"300 K": -488, "600 K": -371, "900 K": -295}}, "undoped_conductivity_over_relaxation_time_1e18_per_ohm_m_s": {"300 K": 0.00059, "600 K": 0.072, "900 K": 0.44}, "undoped_conductivity_over_relaxation_time_by_axis_1e18_per_ohm_m_s": {"a": {"300 K": 0.00085, "600 K": 0.1, "900 K": 0.64}, "c": {"300 K": 6.3e-05, "600 K": 0.0073, "900 K": 0.039}}, "undoped_carriers_of_each_sign_per_cm3": {"300 K": 2100000000000000.0, "600 K": 3.3e+17, "900 K": 2.4e+18}, "fermi_level_above_the_conduction_band_bottom_eV": {"300 K": [-0.03, 0.05, 0.23, null], "600 K": [-0.12, 0.01, 0.21, null], "900 K": [-0.16, -0.05, 0.18, null]}, "conductivity_mass_in_electron_masses": {"300 K": [0.2, 0.22, 0.32, null], "600 K": [0.24, 0.25, 0.34, null], "900 K": [0.29, 0.3, 0.38, null]}, "seebeck_mass_in_electron_masses": {"300 K": [0.25, 0.26, 0.33, null], "600 K": [0.28, 0.28, 0.34, null], "900 K": [0.31, 0.31, 0.35, null]}, "highest_power_factor_over_relaxation_time_1e10_W_per_m_K2_s": {"300 K": 2.6, "600 K": 7.0, "900 K": 12}, "doping_at_that_power_factor_per_cm3": {"300 K": 1e+19, "600 K": 4e+19, "900 K": 8e+19}, "seebeck_coefficient_at_that_power_factor_microvolt_per_K": {"300 K": -134, "600 K": -137, "900 K": -141}, "gap_of_these_bands_eV": 0.39}, "ground_state": {"method": "r²SCAN+rVV10", "program": "dft", "energy_above_hull_meV_per_atom": 13, "magnetic_order": "none"}, "notes_on_the_results": {"notes": ["The bands are r²SCAN's, corrected by a fit to HSE06's own levels at 49 k-points. Near the edges the fit misses a point that is left out of it by about 1 meV, on average.", "The bands have a gap of 0.39 eV, against a gap of 0.24 eV in r²SCAN with spin–orbit coupling. HSE06 was made self-consistent on a thin k-mesh, which can widen a narrow gap by about 0.05 eV.", "Within 0.3 eV of their bottom, the conduction bands have minima at the zone-boundary point k = (0, 0, 1) (one valley). Here k is in the reciprocal axes of the conventional cell. Valleys with a barrier of under 15 meV between them count as one. Where two bands cross, the interpolation can make the crossing look like a valley.", "The sums count the calculated bands' states within 1.2 eV of the band edges, with BoltzTraP2's limit on the Fermi function's argument (fd._FD_XMAX) set to 60. For the second set, our script finds the mean squared velocity at each energy in bins of 0.005 meV, on up to eight randomly shifted k-meshes.", "BoltzTraP2 interpolated the bands from 142 k-points that symmetry leaves distinct, and misses further points near the edges by about 1 meV. The crystal's lattice planes lie up to 8.7 Å apart, so each k-point near a band edge was put on a line of 12 across the zone, at right angles to those planes. As a check, the sums were repeated with lines of half as many, and with a Fourier series that is smoother from one line to the next, each time with other random shifts. That changes the given tables of Seebeck coefficients and conductivities by 1% or less, with a coefficient's size taken as at least 86 μV/K and at most 500.", "The undoped crystal's own electrons and holes change the coefficient by 10 μV/K or more up to 10¹⁸ per cm³ at 600 K and up to 10¹⁹ at 900 K, and the second set's often at heavier doping and lower temperature too. Those values hang on the gap, and on giving electrons and holes the same relaxation time.", "A null Seebeck coefficient at one doping is where the Fermi level would lie over 0.5 eV beyond the gap, which wasn't calculated."]}, "run_times": {"this_property": ["r²SCAN single point, 2 runs (7 atoms): 8 s (75 k-points) and 14 s (243 k-points) on 4 vCPUs (AMD EPYC).", "r²SCAN single point with band energies, 6 runs (7 atoms, 147 k-points): from 8 s (bands at 6 k-points) to 66 s (bands at 66 k-points) on 4 vCPUs (AMD EPYC), summing to 2.1 min.", "r²SCAN+SOC single point with band energies, 4 runs (7 atoms, 100 k-points): from 8 s (bands at 30 k-points) to 25 s (bands at 15 k-points) on 16 vCPUs, summing to 51 s.", "r²SCAN+SOC single point with band energies (7 atoms, 100 k-points, bands at 6 k-points): 36 s on 4 vCPUs (Intel Xeon).", "Gaussian-process model of a hybrid's correction to the bands, 3 runs: 1 to 2 s each on 4 vCPUs (Intel Xeon), summing to 4 s.", "HSE06+SOC single point with band energies, 2 runs (7 atoms, 25 k-points, light settings): 2.8 min (bands at 24 k-points) and 3.5 min (bands at 19 k-points) on 16 vCPUs (Intel Xeon).", "r²SCAN+SOC single point with band energies (7 atoms, 100 k-points, bands at 49 k-points): 46 s on 16 vCPUs (Intel Xeon).", "BoltzTraP2, band interpolation and Boltzmann transport, 3 runs (7 atoms, 10 bands): from 17 s to 24 s (both of those: 142 irreducible k-points) on 4 vCPUs (AMD EPYC), summing to 64 s.", "BoltzTraP2, band interpolation and search for valleys (7 atoms, 10 bands, 99 irreducible k-points): 7 s on 4 vCPUs (AMD EPYC).", "Together these used 2.4 vCPU-hours."]}}